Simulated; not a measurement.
{"formula": "SrPdAu", "space_group": "Imma", "property": "orbital make-up of the electronic states", "method": {"name": "r²SCAN, with Löwdin's projections of the states", "program": "our DFT code", "known_error": "In our tests on 61 crystals, our DFT code and VASP agreed within 0.05 eV on a centre and 1 point on a share nine times in ten, but another choice of orbitals often changes a share by 10 to 60% of itself, and typically moves a centre by 0.1 eV, or by 0.3 for an early metal's d and 0.7 for a metal's p."}, "notes": ["Our DFT code projects the states on free atoms' orbitals, made orthogonal by Löwdin's method, and our own script averages over energy, so counts and shares are approximate.", "A shell's centre is the mean energy of the middle 80% of its filled states, over all its element's atoms, and its marks are the means around their 10% and 90% points. Its count includes its share of the bonds, so a formally empty shell has one too.", "Energies are from the Fermi level, and states are counted down to −12 eV. A shell may have gaps between its marks, so its centre is a mean and needn't be a level. Weight in a distant band can pull a mark far out, and the centre too.", "Densities of states are of both spins, and are converged to about 5%, except beside narrow peaks and in dips. Those at the Fermi level are averaged over about 0.1 eV, so beside a steep edge they take in its tail.", "The empty d shell of Sr is projected on for the shares, and not for the counts.", "The d shell of Sr is wide enough to take in part of the neighbours' states, so its weight at the Fermi level can be too high.", "These states are calculated without spin–orbit coupling, which would split Au 5d."], "caution": "Some of these results are doubtful; see the notes after them.", "values": {"filled_shells": {"Pd 4d": {"electrons_per_atom": 9.6, "centre_eV": -2.75, "lower_mark_eV": -4.6, "upper_mark_eV": -1.7}, "Au 5d": {"electrons_per_atom": 9.8, "centre_eV": -4.91, "lower_mark_eV": -5.9, "upper_mark_eV": -3.1}}, "states_at_the_fermi_level_per_eV_per_atom": 0.24, "mean_states_per_eV_per_atom_in_ranges_from_the_fermi_level": {"−1.5 to 0 eV": 0.34, "−0.3 to 0 eV": 0.25, "0 to 0.3 eV": 0.29, "0 to 1.5 eV": 0.51}, "shares_at_the_fermi_level_percent": {"Sr 4d": 31, "Pd 4d": 14, "Au 5d": 6, "the rest": 49}, "states_at_the_fermi_level_per_eV_per_atom_of_its_element": {"Sr 4d": 0.22, "Pd 4d": 0.098, "Au 5d": 0.045}}, "structure": {"cell": {"a": 5.639, "b": 5.708, "c": 7.968}, "sites": [["Sr", "4e", 0, 0.25, 0.6265], ["Pd", "4a", 0, 0, 0], ["Au", "4c", 0.25, 0.25, 0.25]], "relaxed_in": "r²SCAN", "starting_structure": "a calculated one from the Alexandria database"}, "ground_state": {"method": "r²SCAN", "program": "our DFT code", "energy_above_hull_meV_per_atom": 20, "magnetic_order": "none"}, "notes_on_the_results": {"notes": ["Within 1.5 eV of the Fermi level the density of states, per eV and atom and averaged over about 0.1 eV, is highest (0.68) at +1.20 eV. Within 1.5 eV of the Fermi level it is lowest (0.23) at −0.05 eV.", "The rest of the states lies in shells that aren't named, such as most elements' outer s, or in no orbital, as between the atoms. At the Fermi level it is so large that the named shells are a poor description. Most metals' empty p shells aren't projected on, so their neighbours' counts and shares take in part of that weight."]}, "run_times": {"this_property": ["Our DFT code, r²SCAN single point with density of states, 2 runs (6 atoms, 8×8×8 k-mesh, 14×14×14 k-mesh for the density of states): 17 to 25 s each on 16 vCPUs (AMD EPYC).", "Of these, the runs added for the analysis of the shells (methods run: r²SCAN) used 6.7 vCPU-minutes.", "Of these, the runs added for the analysis of the Fermi level (methods run: r²SCAN) used 4.5 vCPU-minutes.", "A calculation may also rest on runs that weren't added for it."]}}